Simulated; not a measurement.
{"formula": "C12H6N4O2S2", "space_group": "P2_1/c", "property": "electric field gradients and quadrupole couplings", "method": {"name": "r²SCAN+rVV10", "program": "dft", "known_error": "In our tests on 74 crystals, 83 quadrupole couplings of various elements lay typically 10% from the measured ones, and within 25% four times in five, though small ones can be far off."}, "notes": ["The gradients are for atoms at rest. Vzz is the tensor's principal value of largest size. A coupling is the size of eQVzz/h, for the isotope's tabulated quadrupole moment Q (Stone, IAEA, INDC(NDS)-0833, 2021). A site's number counts its element's sites in the structure's order.", "Our tests had no ²H, and no ¹⁴N in a molecule. Where water or a CH₃, NH₃ or NH₄ group turns, a measured coupling is an average, and can be far smaller.", "The remaining notes are on the crystal's structure and ground state.", "In a crystal of molecules, the gap in r²SCAN+rVV10 was typically 35 to 45% narrower than by G₀W₀ in our tests."], "caution": "Some of these results are doubtful; see the notes after them.", "structure": {"cell": {"a": 3.764, "b": 15.518, "c": 9.959, "beta": 96.91}, "sites": [["C", "4e", 0.0894, 0.0351, 0.036], ["C", "4e", 0.0932, 0.1967, 0.4562], ["C", "4e", 0.1505, 0.1079, 0.4757], ["C", "4e", 0.2406, 0.1643, 0.0805], ["C", "4e", 0.245, 0.2447, 0.5651], ["C", "4e", 0.3417, 0.0892, 0.5984], ["H", "4e", 0.0523, 0.7248, 0.1333], ["H", "4e", 0.057, 0.0598, 0.4014], ["H", "4e", 0.4264, 0.0277, 0.6414], ["O", "4e", 0.0298, 0.1161, 0.9879], ["N", "4e", 0.3143, 0.0324, 0.1456], ["N", "4e", 0.4155, 0.1164, 0.1745], ["S", "4e", 0.453, 0.1795, 0.6913]], "relaxed_in": "r²SCAN+rVV10", "starting_structure": "a measured one from the Crystallography Open Database"}, "values": {"sites": {"C1": {"Vzz_1e21_V_per_m2": 2.57, "asymmetry": 0.87}, "C2": {"Vzz_1e21_V_per_m2": 2.61, "asymmetry": 0.31}, "C3": {"Vzz_1e21_V_per_m2": 2.26, "asymmetry": 0.18}, "C4": {"Vzz_1e21_V_per_m2": -3.34, "asymmetry": 0.58}, "C5": {"Vzz_1e21_V_per_m2": 1.5, "asymmetry": 0.77}, "C6": {"Vzz_1e21_V_per_m2": -2.73, "asymmetry": 0.12}, "H1": {"Vzz_1e21_V_per_m2": 2.92, "asymmetry": 0.05, "isotope": "2H", "quadrupole_coupling_size_MHz": 0.202, "highest_NQR_line_MHz": 0.154}, "H2": {"Vzz_1e21_V_per_m2": 2.94, "asymmetry": 0.05, "isotope": "2H", "quadrupole_coupling_size_MHz": 0.203, "highest_NQR_line_MHz": 0.155}, "H3": {"Vzz_1e21_V_per_m2": 2.89, "asymmetry": 0.05, "isotope": "2H", "quadrupole_coupling_size_MHz": 0.2, "highest_NQR_line_MHz": 0.153}, "O": {"Vzz_1e21_V_per_m2": 13.7, "asymmetry": 0.22, "isotope": "17O", "quadrupole_coupling_size_MHz": 8.5, "highest_NQR_line_MHz": 2.52}, "N1": {"Vzz_1e21_V_per_m2": -9.42, "asymmetry": 0.37, "Vzz_axis": "at 40° to its shortest bond (to C)", "isotope": "14N", "quadrupole_coupling_size_MHz": 4.66, "highest_NQR_line_MHz": 3.92}, "N2": {"Vzz_1e21_V_per_m2": -8.77, "asymmetry": 0.63, "Vzz_axis": "at 39° to its shortest bond (to C)", "isotope": "14N", "quadrupole_coupling_size_MHz": 4.33, "highest_NQR_line_MHz": 3.93}, "S": {"Vzz_1e21_V_per_m2": 16.7, "asymmetry": 0.49, "isotope": "33S", "quadrupole_coupling_size_MHz": 28.1, "highest_NQR_line_MHz": 14.6}}}, "ground_state": {"method": "r²SCAN+rVV10", "program": "dft", "energy_above_hull_meV_per_atom": 347, "magnetic_order": "none"}, "notes_on_the_results": {"notes": ["By Löwdin's projections, N1's p orbital along the axis of Vzz holds 1.55 electrons, and the two across it 1.10 each on average; N2's p orbital along the axis of Vzz holds 1.55 electrons, and the two across it 1.11 each on average. These counts move charge from anions to cations, so they compare only between sites with like neighbours, and to about 0.03 electron. In our tests such counts followed large changes of a gradient, but not always those of about 10%.", "Where the asymmetry is near 1, Vzz's sign and axis say little."]}, "run_times": {"this_property": ["r²SCAN+rVV10 single point with electric field gradients (52 atoms, 72 k-points): 20 s on 16 vCPUs (AMD EPYC).", "r²SCAN+rVV10 single point (52 atoms, 72 k-points): 26 s on 16 vCPUs (AMD EPYC).", "Together these used 12 vCPU-minutes."]}}